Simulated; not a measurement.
{"formula": "V2RhPt8", "space_group": "C2/m", "property": "magnetic ground state among collinear orders", "method": {"name": "r²SCAN", "program": "dft", "known_error": "On metals of V to Ni other than oxides and halides in our tests, it told rightly whether a magnet has a net moment or is an antiferromagnet in 82 of 96, made strong magnets' net moments 14% too large on average, and gave moments to 13 of 22 that have no magnetic order. Its competing phases and elements may have used any of our builds. Put on one zero, their energies agreed within 0.13 meV per atom in nine of ten, but about one magnetic run in fifty ended in another state."}, "notes": ["The moments are spins alone, and a site's is that within a sphere whose radius is about 0.4 of its atom's shortest bond.", "A label such as Pt1 counts that element's sites, in the structure's order.", "The values with spin–orbit coupling rest on a further run, with no atom moved and the spins started along c. All the others leave it out.", "The polarisation is averaged over about 0.1 eV.", "Moments that are too large can reverse the polarisation's sign, as they do in iron.", "In our tests r²SCAN made most magnetic metals' net moments too large, a few by over half. A weak moment can be several times too large, and even a large one may not be real."], "caution": "Some of these results are doubtful; see the notes after them.", "values": {"magnetic_order": "ferromagnetic", "kind_of_order_is_decided_in_this_method": true, "net_moment_μB_per_formula_unit": 1.61, "magnetisation_T": 0.12, "site_moments_μB": {"V": 1.11, "Rh": -0.25, "Pt1": -0.06, "Pt2": -0.12, "Pt3": -0.06, "Pt4": -0.08}, "spin_polarisation_at_fermi_level_percent": 30, "with_spin_orbit": {"sizes_of_spin_moments_μB": {"V": 1.06, "Rh": 0.18}, "net_spin_moment_μB_per_formula_unit": 1.72}, "without_it_on_the_same_k_points": {"sizes_of_spin_moments_μB": {"V": 1.11, "Rh": 0.22}, "net_spin_moment_μB_per_formula_unit": 1.67}, "list_of_orders": [{"order": "parallel spins", "energy_meV_per_magnetic_atom": 0}, {"order": "spins opposed in none of the V–V pairs at 2.87 Å, all at 4.68 Å and none at 6.07 Å", "energy_meV_per_magnetic_atom": 7.5}, {"order": "spins opposed in none of the V–V pairs at 2.87 Å, all at 4.68 Å and all at 6.07 Å", "energy_meV_per_magnetic_atom": 8.6}, {"order": "spins opposed in none of the V–V pairs at 2.87 Å, half at 4.68 Å and all at 6.07 Å", "energy_meV_per_magnetic_atom": 9.2}, {"order": "spins opposed in all of the V–V pairs at 2.87 Å, all at 4.68 Å and all at 6.07 Å (0.9 μB on V)", "energy_meV_per_magnetic_atom": 46}]}, "structure": {"cell": {"a": 14.013, "b": 3.882, "c": 6.202, "beta": 105.76}, "sites": [["V", "4i", 0.2751, 0, 0.3542], ["Rh", "2a", 0, 0, 0], ["Pt", "4i", 0.0981, 0, 0.4563], ["Pt", "4i", 0.182, 0, 0.9133], ["Pt", "4i", 0.3559, 0, 0.7962], ["Pt", "4i", 0.4517, 0, 0.2693]], "relaxed_in": "r²SCAN", "starting_structure": "a calculated one from the Alexandria database"}, "ground_state": {"method": "r²SCAN", "program": "dft", "energy_above_hull_meV_per_atom": 45}, "notes_on_the_results": {"notes": ["By their coarse meshes of k-points, the list's energies can be several meV off.", "The opposed moments on Rh are too small to count in the order's name, and over 0.5 μB they would make it ferrimagnetic.", "This is the lowest state found from 14 collinear starts. The list's distances and energies, per V, are from rougher runs with fewer k-points, on the structure relaxed from parallel spins. With the full k-points, and relaxed only where that promised a gain, the best other state lies 7.3 meV per V higher. The list leaves out further states, from +10.6 up."]}}